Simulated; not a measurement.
{"formula": "Ca2GeSiN4", "space_group": "I-4", "property": "Pockels effect", "method": {"name": "r²SCAN perturbation theory for χ⁽²⁾, the Raman tensors, the Born charges and the vibrations at Γ, in a clamped cell at 0 K and at low optical frequency", "program": "The DFT code, with our own scripts for combining those by Veithen, Gonze and Ghosez's formula", "known_error": "In our tests on ten bulk crystals with gaps over 1.5 eV in r²SCAN, a main entry was typically 16% from the measured one and 0.6 to 1.3 times it, but three or four times off against films of AlN and GaN, and other entries were rougher."}, "notes": ["r is in Voigt's notation, with x, y and z along a, b and c. Symmetry gives the entries that aren't listed, and all change sign in the inverted crystal.", "Each largest value is over all polarisations of the light and directions of the field. The field's sense, which isn't given, is the one that makes r positive, and its parts' signs follow that.", "A field E changes the refractive index n by −n³rE/2.", "The remaining notes are on the crystal's structure and ground state.", "The gap in r²SCAN is typically 20 to 30% too narrow, by our tests."], "caution": "The crystal's structure or ground state is in some doubt; see the notes after the results.", "values": {"largest_r_pm_per_V": 3.39, "largest_n3r_pm_per_V": 37.7, "largest_n3r_over_the_permittivity_along_the_field_pm_per_V": 2.14, "of_the_largest_r": {"light_polarised": "at θ = 90° from z and φ = −40° from x", "field": "along c", "electrons_part_pm_per_V": 1.2, "ions_part_pm_per_V": 2.19, "clamped_permittivity_along_the_field": 20.9, "vibrations_that_give_most": [{"frequency_cm-1": 147, "part_pm_per_V": 1.64, "kinetic_energy": "67% on Ca, 17% on N and 13% on Ge"}, {"frequency_cm-1": 352, "part_pm_per_V": 0.63, "kinetic_energy": "52% on Ge and 42% on N"}, {"frequency_cm-1": 784, "part_pm_per_V": -0.36, "kinetic_energy": "83% on N and 15% on Si"}]}, "of_the_largest_n3r_over_the_permittivity": {"light_polarised": "at θ = 59° from z and φ = −40° from x", "field": "at θ = 64° from z and φ = −31° from x", "refractive_index": 2.218, "r_pm_per_V": 2.6, "electrons_part_pm_per_V": 1.39, "ions_part_pm_per_V": 1.2, "clamped_permittivity_along_the_field": 13.3, "vibrations_that_give_most": [{"frequency_cm-1": 147, "part_pm_per_V": 0.53, "kinetic_energy": "67% on Ca, 17% on N and 13% on Ge"}, {"frequency_cm-1": 245, "part_pm_per_V": 0.4, "kinetic_energy": "58% on Ca, 21% on N and 18% on Ge"}]}, "r_pm_per_V": {"r63": -3.35, "r41": -1.79, "r51": 0.59, "r13": 0.53}, "electrons_parts_pm_per_V": {"r63": -1.16, "r41": -1.21, "r51": 0.36, "r13": 0.34}, "ions_parts_pm_per_V": {"r63": -2.19, "r41": -0.58, "r51": 0.23, "r13": 0.19}, "refractive_indices_for_light_polarised": {"across c": 2.233, "along c": 2.181}}, "structure": {"cell": {"a": 5.327, "c": 7.068}, "sites": [["Ca", "2a", 0, 0, 0], ["Ca", "2c", 0, 0.5, 0.25], ["Ge", "2b", 0, 0, 0.5], ["Si", "2d", 0, 0.5, 0.75], ["N", "8g", 0.1591, 0.2599, 0.6295]], "relaxed_in": "r²SCAN", "starting_structure": "a calculated one from the Open Quantum Materials Database"}, "ground_state": {"method": "r²SCAN", "program": "dft", "energy_above_hull_meV_per_atom": 16, "magnetic_order": "none"}, "notes_on_the_results": {"notes": ["The electrons' response keeps r²SCAN's own gap, which is about 4.3 eV on its k-mesh, though a mesh can miss the band edges. The cell is clamped, as above its acoustic resonances, so the part that a piezoelectric strain adds is left out.", "The product n³r is largest for about the same light and field as r.", "The remaining notes are on the crystal's structure and ground state.", "The crystal lies 16 meV per atom above another structure of this formula, one from our own calculations in space group Pc."]}, "run_times": {"this_property": ["r²SCAN DFPT Raman tensors and χ⁽²⁾ with their ground state (8 atoms, 3×3×3 k-mesh, 4×4×4 k-mesh for the density and further k-points of its own for the field's response): 23 s on 16 vCPUs (AMD EPYC).", "r²SCAN DFPT Γ-point phonons, permittivity and Born charges with their ground state (8 atoms, 108 k-points, further k-points of its own for the field's response): 13 s on 16 vCPUs (AMD EPYC).", "Together these used 9.6 vCPU-minutes."]}}